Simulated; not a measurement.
{"formula": "Sr6Ir2In", "space_group": "Immm", "property": "relaxed structure and formation energy", "method": {"name": "r²SCAN", "program": "our DFT code", "known_error": "On alloys and other crystals with few anions or none in our tests, it missed measured formation enthalpies by 0.05 eV per atom and volumes by 1.5% on average. Its competing phases and elements may have used any of our builds. Put on one zero, their energies agreed within 0.13 meV per atom in nine of ten, but about one magnetic run in fifty ended in another state."}, "notes": ["A learned potential took the relaxation's first steps, and DFT finished it. No distortion of lower symmetry was looked for, except any that an order of spins or orbitals brings, so the crystal may be unstable against one.", "The values with spin–orbit coupling rest on a further run, with no atom moved and the spins started along c. All the others leave it out. In our tests on six compounds, our DFT code and VASP differed by 0.01 eV per atom on average in the coupling's effect on the formation energy.", "The hull is built from a list of measured and predicted phases of these elements, in the same method. Most of those were relaxed by a learned potential and then loosely by DFT, which in a few left the potential's cell as it was.", "In our tests the cohesive energies of 22 transition metals missed by 0.4 eV per atom on average, and a compound carries its elements' errors in proportion.", "The states at the Fermi level are averaged over about 0.1 eV.", "A label such as Sr1 counts that element's sites, in the structure's order.", "The formation energy is relative to fcc Sr (ferromagnetic in r²SCAN, unlike the real metal; the moments lower that metal by about 8 meV per Sr atom), fcc Ir and tetragonal In.", "Our list of phases has no other structure of this formula, so none was compared.", "r²SCAN can give a metal moments that are too large, or that the real one lacks, and can choose the wrong order."], "values": {"formation_energy_eV_per_atom": -0.263, "energy_above_hull_meV_per_atom": 62, "cohesive_energy_eV_per_atom": 3.31, "band_gap_eV": 0.0, "states_at_fermi_level_per_eV_per_atom": 0.39, "unenhanced_sommerfeld_coefficient_mJ_per_K2_per_mol_of_atoms": 0.91, "density_g_per_cm3": 5.55, "volume_Å3_per_atom": 34.07, "magnetic_order": "ferromagnetic", "kind_of_order_is_decided_in_this_method": true, "net_moment_μB_per_formula_unit": 2.06, "formation_energy_with_spin_orbit_eV_per_atom": -0.247, "band_gap_with_spin_orbit_eV": 0.0, "states_at_fermi_level_with_spin_orbit_per_eV_per_atom": 0.51, "dimensions_of_bonding": 3, "is_polar": false, "nearest_neighbours_Å": {"Ir–Ir": 2.51, "Sr–Ir": 3.09, "Sr–In": 3.41}, "neighbours": {"Sr1": "2 Ir at 3.16 and 3.51 Å, 2 In at 3.41 and 3.74 Å and 8 Sr (2 at 3.67, 2 at 3.91 and 4 at 4.02 Å)", "Sr2": "3 Ir (2 at 3.09 and 1 at 3.15 Å), 8 Sr at 3.67 to 4.02 Å and 1 In at 3.79 Å", "Sr3": "3 Ir (2 at 3.16 and 1 at 3.62 Å, the nearest two 47° apart), 2 In at 3.57 and 3.94 Å and 7 Sr at 3.80 to 4.02 Å", "Ir1": "1 Ir at 2.57 Å and 8 Sr (4 at 3.09, 2 at 3.16 and 2 at 3.62 Å)", "Ir2": "1 Ir at 2.51 Å and 8 Sr (2 at 3.15, 4 at 3.16 and 2 at 3.51 Å)", "In1": "12 Sr (4 at 3.74, 4 at 3.79 and 4 at 3.94 Å) [icosahedron]", "In2": "8 Sr (4 at 3.41 and 4 at 3.57 Å)"}, "shortest_distances_of_other_pairs_Å": {"Ir–In": 3.9}, "lowest_mixture_of_other_formulas": [{"formula": "Sr28In11", "space_group": "Imm2", "share_of_atoms": 0.394, "formation_energy_eV_per_atom": -0.388, "structure_is_from": "the Materials Project"}, {"formula": "SrIr", "space_group": "P6_3/mmc", "share_of_atoms": 0.38, "formation_energy_eV_per_atom": -0.361, "structure_is_by_analogy": true}, {"formula": "Sr6Ir", "space_group": "Pnma", "share_of_atoms": 0.226, "formation_energy_eV_per_atom": -0.158, "structure_is_from": "Alexandria"}], "energy_above_that_mixture_meV_per_atom": 62}, "structure": {"cell": {"a": 10.417, "b": 10.357, "c": 11.369}, "sites": [["Sr", "8l", 0, 0.2914, 0.232], ["Sr", "8m", 0.1908, 0, 0.1751], ["Sr", "8n", 0.2903, 0.3166, 0], ["Ir", "4g", 0, 0.1239, 0], ["Ir", "4i", 0, 0, 0.3897], ["In", "2b", 0, 0.5, 0.5], ["In", "2d", 0.5, 0, 0.5]], "relaxed_in": "r²SCAN", "before_relaxation": {"source": "a calculated one from the Alexandria database", "space_group": "Immm", "cell": {"a": 10.281, "b": 10.392, "c": 11.496}, "sites": [["Sr", "8l", 0, 0.2892, 0.2323], ["Sr", "8m", 0.1913, 0, 0.1748], ["Sr", "8n", 0.2894, 0.3168, 0], ["Ir", "4g", 0, 0.1279, 0], ["Ir", "4i", 0, 0, 0.3876], ["In", "2b", 0, 0.5, 0.5], ["In", "2d", 0.5, 0, 0.5]]}}, "run_times": {"relaxation_and_ground_state": ["The learned potential PET-MAD, first guess at the structure, which DFT may not use (18 atoms): 9 s on 4 vCPUs (AMD EPYC).", "Our DFT code, r²SCAN single point, 2 runs (18 atoms): 15 s (72 k-points, light settings) and 22 s (16 k-points, spin-polarised) on 4 vCPUs (Intel Xeon).", "Our DFT code, r²SCAN single point, 18 runs (spin-polarised): from 13 s (18 atoms, 72 k-points, light settings) to 3.1 min (36 atoms, 96 k-points) on 16 vCPUs, summing to 19 min.", "Our DFT code, r²SCAN relaxation, 3 runs (spin-polarised, 5 steps): from 39 s (18 atoms, 72 k-points) to 3.2 min (36 atoms, 32 k-points) on 16 vCPUs (Intel Xeon), summing to 6.7 min.", "Our DFT code, r²SCAN single point with band energies (18 atoms, 192 k-points, bands at 92 k-points, spin-polarised): 1.8 min on 16 vCPUs (Intel Xeon).", "Our DFT code, r²SCAN single point with density of states (18 atoms, 32 k-points, 256-point k-mesh for the density of states, spin-polarised): 42 s on 16 vCPUs (Intel Xeon).", "Our DFT code, r²SCAN+SOC single point with density of states (18 atoms, 32 k-points, 256-point k-mesh for the density of states): 1.7 min on 16 vCPUs (Intel Xeon).", "Together these used 7.9 vCPU-hours."]}}